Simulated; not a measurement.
{"material": "amorphous SiO₂/largely crystalline HfO₂ with an oxide layer of 50% P and 50% V, at 10.9×10¹⁴ cations/cm²", "family": "thinner and thicker dipole layers between amorphous silica and largely crystalline hafnia", "design": {"dopant": "P", "codopant": "V", "share": 50, "cations": 12}, "added_cations_1e14_per_cm2": {"P": 5.44, "V": 5.44}, "method": "Learned potentials made this structure. NEP89 quenched the two films, and PET-MAD relaxed them, and then, with every mass set to 25 u, melted the middle of the stack at 5000 K, held it at 3200 K for 4.5 ps, cooled it to 1400 K in 9 ps and then to 100 K, and relaxed it. r²SCAN at 500 eV (PAW, Γ point, dipole correction) then relaxed it for up to 12 steps, towards 0.12 eV/Å. Atoms tagged 0 stayed where the potentials put them, and those tagged 2 moved as one body. The undoped stacks' and crystalline oxides' values were calculated beforehand in the DFT code, with the same PAW files. A threshold shift is the vacuum step of a blank, which is the same stack with a layer of HfO₂, less this stack's. In trials with P alone, at eight cations a cell, no chain of bonds joined the silica to the hafnia in 3 of 16 cells. The shift of such a cell is that of two separate faces with the oxide between them, and not of a bonded gate stack. The blank's layer has as many cations as this one. What HSE06 adds to the blank is taken from a blank with eight. No cell was tested for whether bonds still join the silica to the hafnia.", "check_against_measurements": "At this dose the method failed its check. With La, Al and Y, mean shifts from the blank were 0.37 V off, where predicting no shift gives 0.29, though the three came out in the measured order. From the stack with no layer, which wasn't the check's zero, they were 0.20 V off. The measured values were interpolated or scaled from other doses, and the other elements and quantities are unchecked at this one. No measured shift was compared for P. No measured shift was compared for V.", "limits": "There is no silicon channel, gate metal or fixed charge, and the layer was put at the interface by hand. The potentials have no explicit long-range electrostatics. PET-MAD's energies favour large dipoles more than r²SCAN's do, so it probably exaggerates differences between layers. The slab's free faces can set its gap. The melt's height is fixed by an assumed volume for each oxide, which the added thickness mostly repeats.", "note": "This is one small glass. Its step scatters from glass to glass by 0.6 to 1.2 V, depending on the layer, so only the mean of many is a prediction. A state's shares are as the DFT code divides it among the atoms, and another division would give other shares.", "zero_of_the_shifts": "The blank only adds HfO₂ to HfO₂, which should shift nothing, yet its vacuum step lies 0.41 ± 0.05 V from that of the stack with no layer, for an unknown cause. So the zero of these shifts is unsure by about that much, and those from the blank were mostly more negative than the measured ones.", "r2SCAN": {"vacuum_step_hafnia_less_silica_eV": -0.738, "slab_gap_eV": 1.262, "highest_filled_state_shares": {"O": 0.96, "Si": 0.0, "Hf": 0.04, "P": 0.0, "V": 0.0}, "lowest_empty_state_shares": {"O": 0.21, "Si": 0.0, "Hf": 0.01, "P": 0.01, "V": 0.76}, "threshold_shift_V": -1.809, "largest_force_left_eV_per_angstrom": 0.116, "dopants": {"P": {"effective_coordination_number": 3.92, "oxygen_bond_angstrom": 1.537, "share_of_its_oxygens_on_Si": 0.0, "share_of_its_oxygens_on_Hf": 0.57}, "V": {"effective_coordination_number": 3.74, "oxygen_bond_angstrom": 1.725, "share_of_its_oxygens_on_Si": 0.08, "share_of_its_oxygens_on_Hf": 0.44}}, "Si_O_Si_bridges": 47, "oxygens_on_one_Si": 2, "O_O_bonds": 0}, "structure_from_the_learned_potentials": {"cell_angstrom": [10.5, 10.5, 32.0], "elements": "O O Si O O O O Si Si O O Si O O O Si O O Si Si Si O O Si O O O Si O O Si Si O O O O O Si Si O O O Si Si O O Si O O Si O O O O O O O O O Si O Si Si O O O O Si Si O O Si Hf O O O Hf Hf O O O Hf O Hf O Hf Hf O O Hf Hf O O O O Hf O O O O Hf Hf O Hf Hf O O O O O O O O O Hf Hf Hf Hf O O O O O Hf O O Hf O O O O Hf O O O Hf Hf O O O Hf O O O O O O P O V O O O O P O P O V O O O O O O O O O O V O O V O O V V O P O O O O P O P", "tags": "100010111010110001101101111100110011101101010001000101011110010100001000112212121111212222222122211212122112112211121222122111111112122211221221111111111111111111111111111111111111111111", "positions_angstrom": [[9.579, 2.523, 10.575], [0.514, 7.755, 8.026], [7.578, 5.099, 6.065], [5.448, 2.96, 7.419], [0.096, 0.168, 11.118], [6.96, 9.418, 5.848], [10.3, 8.121, 11.154], [8.225, 2.348, 11.444], [2.615, 0.574, 9.422], [1.35, 4.02, 5.48], [1.542, 9.328, 12.824], [0.034, 3.964, 6.465], [1.324, 1.568, 9.399], [4.206, 9.046, 12.629], [3.249, 5.728, 5.711], [6.077, 6.374, 8.318], [7.47, 6.648, 5.491], [9.803, 6.095, 9.688], [10.35, 1.246, 9.952], [3.808, 7.034, 6.475], [4.981, 5.047, 10.681], [8.205, 3.655, 12.428], [5.039, 7.69, 5.646], [8.108, 10.222, 12.368], [6.206, 2.492, 14.053], [8.046, 10.015, 10.712], [7.031, 1.816, 10.429], [7.008, 6.094, 12.434], [6.71, 7.757, 7.752], [0.316, 5.029, 7.656], [6.813, 0.256, 9.846], [2.83, 9.232, 11.825], [4.504, 6.445, 7.849], [2.979, 3.756, 7.552], [8.384, 1.27, 12.633], [2.904, 0.054, 10.917], [8.561, 6.265, 11.973], [4.164, 3.02, 8.376], [9.961, 6.55, 11.225], [9.316, 9.421, 13.078], [4.05, 3.232, 5.228], [1.983, 5.992, 9.372], [5.555, 2.891, 5.813], [0.1, 9.384, 12.088], [9.461, 0.794, 8.659], [3.743, 1.508, 8.784], [9.966, 0.881, 7.129], [5.636, 9.767, 10.513], [0.534, 10.145, 6.817], [2.902, 4.169, 5.96], [2.411, 9.718, 8.556], [5.894, 6.161, 9.88], [6.595, 4.036, 5.3], [7.112, 5.534, 14.005], [0.008, 2.388, 6.853], [6.669, 9.848, 12.975], [6.241, 7.486, 12.154], [3.609, 5.552, 11.383], [2.619, 7.904, 10.945], [0.559, 6.25, 8.667], [9.084, 4.483, 5.899], [5.683, 9.01, 11.998], [1.488, 8.949, 7.47], [4.609, 3.846, 9.696], [8.576, 0.774, 6.319], [6.12, 1.372, 5.638], [6.996, 5.216, 7.6], [7.029, 0.372, 6.574], [2.276, 6.328, 10.926], [2.605, 8.134, 6.584], [6.599, 0.377, 8.198], [6.583, 7.89, 6.127], [9.718, 3.618, 17.704], [10.431, 5.6, 22.027], [6.474, 5.574, 26.764], [1.555, 0.326, 24.958], [3.771, 3.901, 22.477], [2.666, 9.073, 25.24], [5.044, 3.248, 16.35], [9.332, 3.824, 24.76], [3.043, 2.102, 23.212], [3.841, 7.374, 22.634], [7.444, 3.348, 18.001], [9.535, 3.883, 22.678], [4.032, 2.076, 26.728], [6.732, 9.72, 21.634], [0.079, 0.323, 26.345], [4.085, 0.327, 24.764], [9.28, 2.076, 26.719], [2.669, 2.076, 25.249], [7.916, 5.573, 25.236], [9.279, 5.579, 26.715], [6.475, 9.069, 26.764], [0.167, 9.039, 22.383], [1.223, 2.074, 26.772], [5.33, 0.32, 26.349], [4.082, 3.823, 24.765], [8.073, 3.694, 21.22], [5.684, 3.438, 21.72], [6.801, 3.821, 24.957], [6.756, 5.244, 21.585], [5.329, 7.321, 26.342], [7.997, 6.866, 20.995], [5.33, 3.822, 26.35], [7.918, 2.073, 25.242], [8.082, 5.574, 23.121], [3.691, 7.28, 20.684], [1.552, 3.824, 24.959], [5.173, 5.744, 22.575], [2.82, 9.147, 23.108], [9.329, 7.323, 24.753], [6.802, 0.322, 24.955], [0.733, 3.048, 18.814], [3.651, 1.867, 20.999], [1.227, 10.115, 18.461], [0.077, 3.824, 26.348], [3.623, 6.011, 19.296], [2.666, 5.576, 25.242], [1.222, 5.576, 26.766], [9.334, 0.328, 24.757], [5.886, 0.988, 22.555], [4.08, 7.321, 24.758], [6.474, 2.07, 26.768], [0.935, 4.34, 20.273], [10.042, 1.491, 17.065], [0.493, 3.067, 21.737], [3.903, 0.302, 22.611], [8.214, 2.155, 23.123], [2.76, 5.579, 23.137], [8.011, 8.861, 22.875], [9.694, 4.956, 19.285], [0.077, 7.323, 26.34], [2.999, 4.504, 20.647], [1.549, 7.324, 24.948], [4.032, 9.072, 26.715], [7.916, 9.072, 25.234], [10.261, 6.879, 18.497], [5.286, 1.733, 19.001], [6.8, 7.323, 24.947], [1.224, 9.07, 26.764], [9.431, 7.329, 22.518], [9.281, 9.074, 26.71], [4.03, 5.576, 26.72], [4.655, 10.293, 20.487], [4.246, 0.868, 14.232], [2.688, 8.713, 17.982], [5.246, 8.902, 22.578], [4.79, 2.13, 13.486], [0.705, 5.526, 14.329], [3.536, 0.098, 15.752], [4.094, 6.832, 17.385], [1.874, 7.026, 16.228], [4.965, 4.368, 18.722], [6.111, 6.274, 19.769], [3.075, 7.821, 16.817], [1.819, 9.283, 20.365], [7.272, 7.296, 19.651], [6.054, 4.862, 11.884], [1.116, 5.357, 15.817], [3.93, 3.365, 14.126], [2.839, 2.163, 16.008], [2.977, 4.698, 16.007], [4.66, 2.093, 12.04], [1.633, 6.018, 18.983], [10.238, 7.792, 20.45], [7.584, 1.015, 20.732], [0.355, 1.405, 14.448], [8.437, 3.543, 15.278], [0.908, 5.932, 11.742], [7.474, 3.797, 14.026], [6.844, 8.738, 19.845], [1.802, 0.141, 16.43], [7.079, 2.151, 21.825], [4.644, 0.305, 16.823], [0.65, 3.554, 16.127], [5.782, 3.143, 18.025], [0.81, 1.71, 15.926], [10.218, 10.314, 20.068], [3.654, 3.406, 15.678], [0.076, 8.671, 17.831], [8.159, 7.11, 18.455], [10.142, 5.601, 16.853], [2.935, 0.843, 18.839], [4.085, 1.042, 19.787], [3.575, 8.742, 15.643], [0.38, 9.19, 20.874]]}, "structure_after_r2SCAN": {"cell_angstrom": [10.5, 10.5, 32.0], "elements": "O O Si O O O O Si Si O O Si O O O Si O O Si Si Si O O Si O O O Si O O Si Si O O O O O Si Si O O O Si Si O O Si O O Si O O O O O O O O O Si O Si Si O O O O Si Si O O Si Hf O O O Hf Hf O O O Hf O Hf O Hf Hf O O Hf Hf O O O O Hf O O O O Hf Hf O Hf Hf O O O O O O O O O Hf Hf Hf Hf O O O O O Hf O O Hf O O O O Hf O O O Hf Hf O O O Hf O O O O O O P O V O O O O P O P O V O O O O O O O O O O V O O V O O V V O P O O O O P O P", "tags": "100010111010110001101101111100110011101101010001000101011110010100001000112212121111212222222122211212122112112211121222122111111112122211221221111111111111111111111111111111111111111111", "positions_angstrom": [[9.539, 2.58, 10.569], [0.514, 7.755, 8.026], [7.578, 5.099, 6.065], [5.448, 2.96, 7.419], [0.042, 0.246, 11.134], [6.96, 9.418, 5.848], [10.283, 8.2, 11.111], [8.192, 2.439, 11.468], [2.591, 0.59, 9.414], [1.35, 4.02, 5.48], [1.468, 9.407, 12.839], [0.034, 3.964, 6.465], [1.302, 1.589, 9.383], [4.151, 9.229, 12.702], [3.249, 5.728, 5.711], [6.077, 6.374, 8.318], [7.47, 6.648, 5.491], [9.808, 6.116, 9.69], [10.321, 1.303, 9.95], [3.808, 7.034, 6.475], [4.95, 5.049, 10.705], [8.101, 3.74, 12.444], [5.039, 7.69, 5.646], [8.056, 10.313, 12.382], [5.857, 2.991, 14.172], [7.984, 10.087, 10.728], [6.986, 1.898, 10.451], [6.952, 6.303, 12.367], [6.71, 7.757, 7.752], [0.316, 5.029, 7.656], [6.776, 0.345, 9.855], [2.777, 9.312, 11.876], [4.504, 6.445, 7.849], [2.979, 3.756, 7.552], [8.363, 1.354, 12.648], [2.848, 0.108, 10.924], [8.501, 6.403, 11.894], [4.164, 3.02, 8.376], [9.94, 6.63, 11.209], [9.258, 9.479, 13.061], [4.05, 3.232, 5.228], [1.969, 6.048, 9.407], [5.555, 2.891, 5.813], [0.042, 9.448, 12.078], [9.461, 0.794, 8.659], [3.743, 1.508, 8.784], [9.966, 0.881, 7.129], [5.552, 9.948, 10.541], [0.534, 10.145, 6.817], [2.902, 4.169, 5.96], [2.411, 9.718, 8.556], [5.896, 6.137, 9.877], [6.595, 4.036, 5.3], [7.085, 5.856, 13.962], [0.008, 2.388, 6.853], [6.615, 9.981, 13.003], [6.164, 7.664, 12.05], [3.578, 5.581, 11.378], [2.63, 7.95, 11.032], [0.559, 6.25, 8.667], [9.084, 4.483, 5.899], [5.606, 9.19, 12.018], [1.488, 8.949, 7.47], [4.612, 3.868, 9.678], [8.576, 0.774, 6.319], [6.12, 1.372, 5.638], [6.996, 5.216, 7.6], [7.029, 0.372, 6.574], [2.254, 6.383, 10.964], [2.605, 8.134, 6.584], [6.599, 0.377, 8.198], [6.583, 7.89, 6.127], [9.404, 4.744, 18.108], [9.878, 6.915, 22.288], [5.91, 6.95, 27.046], [0.991, 1.702, 25.24], [3.272, 5.309, 22.861], [2.102, 10.449, 25.522], [4.61, 4.392, 16.51], [8.768, 5.2, 25.041], [2.551, 3.482, 23.466], [3.297, 8.758, 22.918], [6.974, 4.479, 18.237], [8.958, 5.217, 22.967], [3.468, 3.452, 27.01], [6.158, 11.044, 21.831], [-0.484, 1.698, 26.627], [3.521, 1.702, 25.046], [8.717, 3.451, 27.001], [2.105, 3.451, 25.531], [7.352, 6.949, 25.518], [8.715, 6.954, 26.997], [5.912, 10.445, 27.046], [-0.381, 10.338, 22.549], [0.659, 3.45, 27.054], [4.767, 1.696, 26.631], [3.519, 5.199, 25.047], [7.505, 5.018, 21.495], [5.118, 4.756, 22.03], [6.238, 5.197, 25.239], [6.184, 6.559, 21.888], [4.766, 8.697, 26.624], [7.46, 8.121, 21.25], [4.766, 5.198, 26.632], [7.354, 3.449, 25.524], [7.529, 6.919, 23.398], [3.198, 8.574, 20.967], [0.989, 5.2, 25.24], [4.64, 7.092, 22.922], [2.259, 10.514, 23.364], [8.766, 8.698, 25.035], [6.238, 1.698, 25.236], [0.422, 4.328, 19.192], [2.988, 3.014, 21.154], [0.684, 11.276, 18.588], [-0.486, 5.199, 26.629], [3.124, 7.263, 19.622], [2.102, 6.951, 25.524], [0.658, 6.952, 27.048], [8.77, 1.703, 25.039], [5.336, 2.308, 22.793], [3.516, 8.697, 25.04], [5.911, 3.446, 27.05], [0.475, 5.648, 20.669], [9.986, 2.399, 17.572], [-0.055, 4.38, 22.093], [3.351, 1.662, 22.865], [7.638, 3.492, 23.404], [2.198, 6.966, 23.413], [7.448, 10.178, 23.061], [9.214, 6.11, 19.583], [-0.487, 8.699, 26.621], [2.538, 5.795, 20.973], [0.985, 8.7, 25.229], [3.468, 10.447, 26.996], [7.352, 10.448, 25.516], [9.738, 8.052, 18.748], [4.705, 2.952, 19.194], [6.236, 8.699, 25.229], [0.66, 10.446, 27.046], [8.866, 8.665, 22.767], [8.718, 10.45, 26.992], [3.467, 6.952, 27.002], [4.174, 11.52, 20.713], [3.736, 1.663, 14.296], [2.171, 9.754, 18.147], [4.706, 10.257, 22.868], [4.42, 2.869, 13.58], [0.102, 6.563, 14.555], [3.16, 1.041, 15.914], [3.591, 7.839, 17.626], [1.43, 8.032, 16.383], [4.514, 5.577, 18.925], [5.554, 7.545, 20.053], [2.603, 8.837, 17.031], [1.262, 10.476, 20.517], [6.744, 8.539, 19.908], [6.012, 5.01, 11.945], [0.67, 6.387, 15.996], [3.716, 4.203, 14.189], [2.475, 3.199, 16.071], [2.53, 5.715, 15.789], [4.293, 2.83, 12.131], [1.121, 7.29, 19.329], [9.665, 9.038, 20.65], [7.027, 2.339, 20.982], [-0.114, 2.43, 14.802], [8.141, 3.863, 15.302], [0.87, 6.014, 11.783], [7.293, 4.102, 13.99], [6.341, 9.988, 20.076], [1.47, 1.146, 16.561], [6.53, 3.48, 22.086], [4.277, 1.357, 16.955], [0.262, 4.59, 16.428], [5.302, 4.332, 18.235], [0.511, 2.765, 16.204], [9.674, 11.543, 20.203], [3.299, 4.429, 15.698], [-0.429, 9.781, 17.975], [7.625, 8.287, 18.718], [9.768, 6.636, 17.16], [2.449, 1.92, 18.966], [3.526, 2.208, 19.975], [3.187, 9.706, 15.858], [-0.171, 10.436, 21.034]]}, "run_times": ["melt and quench of 2 cells with the learned potential PET-MAD, 64 runs (186 atoms): 2,482 to 6,458 s each on 4 vCPUs (AMD EPYC, Intel Xeon).", "r²SCAN relaxation, 127 runs (186 atoms): 178 to 1,046 s each on 16 vCPUs (AMD EPYC, Intel Xeon).", "HSE06 single point, 4 runs (186 atoms): 775 to 1,343 s each on 16 vCPUs (AMD EPYC, Intel Xeon)."]}